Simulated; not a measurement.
{"formula": "BaCu2SnSeS3", "space_group": "P1", "property": "Bader charges", "method": {"name": "r²SCAN+rVV10, with Bader's analysis of the density", "program": "our DFT code", "known_error": "In our tests on over 100 crystals, our DFT code's and VASP's mean charges of an element differed by 0.01 e in the median, and by about 0.3 e at most, in perchlorates, where our DFT code's match a calculation with all the electrons."}, "notes": ["A Bader charge is not an oxidation state: in a salt it's usually smaller, and in an alloy it also counts how the atoms share the space.", "Our own script averages the atoms' charges, and gives any maximum of the density on a bond between two like atoms of a non-metal or metalloid to those atoms.", "The values leave out spin–orbit coupling.", "The remaining notes are on the crystal's structure and ground state.", "r²SCAN+rVV10 puts Cu's and Ag's filled d levels too high, so such a compound's gap is typically 0.6 to 1.1 eV too narrow, and can close."], "caution": "The crystal's structure or ground state is in some doubt; see the notes after the results.", "values": {"mean_charges_e": {"Ba": 1.5, "Cu": 0.44, "Sn": 1.45, "Se": -0.86, "S": -0.99}, "mean_basin_volumes_Å3": {"Ba": 26.7, "Cu": 16.9, "Sn": 18.2, "Se": 32.4, "S": 27.6}}, "structure": {"cell": {"a": 6.273, "b": 6.442, "c": 6.338, "alpha": 60.68, "beta": 60.45, "gamma": 79.04}, "sites": [["Ba", "1a", 0, 0, 0], ["Cu", "1a", 0.1981, 0.6132, 0.6552], ["Cu", "1a", 0.7738, 0.3732, 0.4918], ["Sn", "1a", 0.4936, 0.4932, 0.0094], ["Se", "1a", 0.4927, 0.8483, 0.5853], ["S", "1a", 0.1379, 0.4909, 0.4174], ["S", "1a", 0.5048, 0.1598, 0.9288], ["S", "1a", 0.8502, 0.4955, 0.0648]], "relaxed_in": "r²SCAN+rVV10", "starting_structure": "a calculated one from the Open Quantum Materials Database"}, "ground_state": {"method": "r²SCAN+rVV10", "program": "our DFT code", "energy_above_hull_meV_per_atom": 34, "magnetic_order": "none"}, "notes_on_the_results": {"notes": ["The remaining notes are on the crystal's structure and ground state.", "The crystal's relaxation moved far from the starting structure."]}, "run_times": {"this_property": ["Our DFT code, r²SCAN+rVV10 single point with Bader charges (8 atoms, 6×6×6 k-mesh): 23 s on 16 vCPUs (AMD EPYC)."]}}